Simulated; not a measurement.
{"formula": "K3NbBr2Cl6", "space_group": "C2/m", "property": "electric field gradients and quadrupole couplings", "method": {"name": "r²SCAN+rVV10", "program": "dft", "known_error": "In our tests on 74 crystals, 83 quadrupole couplings of various elements lay typically 10% from the measured ones, and within 25% four times in five, though small ones can be far off."}, "notes": ["The gradients are for atoms at rest. Vzz is the tensor's principal value of largest size. A coupling is the size of eQVzz/h, for the isotope's tabulated quadrupole moment Q (Stone, IAEA, INDC(NDS)-0833, 2021). A site's number counts its element's sites in the structure's order.", "The remaining notes are on the crystal's structure and ground state.", "The gap of a halide in r²SCAN+rVV10 is typically 25 to 35% too narrow, by our tests."], "values": {"sites": {"K1": {"Vzz_1e21_V_per_m2": -3.09, "asymmetry": 0.71, "isotope": "39K", "quadrupole_coupling_size_MHz": 4.51, "highest_NQR_line_MHz": 2.43}, "K2": {"Vzz_1e21_V_per_m2": -2.62, "asymmetry": 0.33, "isotope": "39K", "quadrupole_coupling_size_MHz": 3.82, "highest_NQR_line_MHz": 1.95}, "Nb": {"Vzz_1e21_V_per_m2": -2.24, "asymmetry": 0.6, "isotope": "93Nb", "quadrupole_coupling_size_MHz": 17.3, "highest_NQR_line_MHz": 2.8}, "Br": {"Vzz_1e21_V_per_m2": 3.87, "asymmetry": 0.05, "isotope": "79Br", "quadrupole_coupling_size_MHz": 28.9, "highest_NQR_line_MHz": 14.4}, "Cl1": {"Vzz_1e21_V_per_m2": 6.33, "asymmetry": 0.09, "Vzz_axis": "towards a neighbouring Nb", "isotope": "35Cl", "quadrupole_coupling_size_MHz": 12.5, "highest_NQR_line_MHz": 6.26}, "Cl2": {"Vzz_1e21_V_per_m2": 7.91, "asymmetry": 0.04, "Vzz_axis": "towards a neighbouring Nb", "isotope": "35Cl", "quadrupole_coupling_size_MHz": 15.6, "highest_NQR_line_MHz": 7.81}}}, "structure": {"cell": {"a": 15.917, "b": 8.613, "c": 5.535, "beta": 90.62}, "sites": [["K", "2a", 0, 0, 0], ["K", "4f", 0.25, 0.25, 0.5], ["Nb", "2d", 0, 0.5, 0.5], ["Br", "4i", 0.1933, 0, 0.1056], ["Cl", "4i", 0.3813, 0, 0.7495], ["Cl", "8j", 0.0649, 0.3045, 0.7388]], "relaxed_in": "r²SCAN+rVV10", "starting_structure": "a calculated one from the Alexandria database"}, "ground_state": {"method": "r²SCAN+rVV10", "program": "dft", "energy_above_hull_meV_per_atom": 72, "magnetic_order": "none"}, "notes_on_the_results": {"notes": ["By Löwdin's projections, Cl1's p orbital along the axis of Vzz holds 1.70 electrons, and the two across it 1.82 each on average; Cl2's p orbital along the axis of Vzz holds 1.71 electrons, and the two across it 1.84 each on average. These counts move charge from anions to cations, so they compare only between sites with like neighbours, and to about 0.03 electron. In our tests an imbalance of under 0.2 electron followed the gradient poorly."]}, "run_times": {"this_property": ["r²SCAN+rVV10 single point with electric field gradients (12 atoms, 120 k-points): 8 s on 16 vCPUs (Intel Xeon).", "r²SCAN+rVV10 single point (12 atoms, 120 k-points): 8 s on 16 vCPUs (AMD EPYC).", "Together these used 4.3 vCPU-minutes."]}}